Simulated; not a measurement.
{"formula": "BaMgMoF7", "space_group": "P2_1/c", "property": "band gap", "method": {"name": "HSE06, without phonons or spin–orbit coupling", "program": "dft", "known_error": "In our one test on a magnet of a 4d or 5d metal HSE06's gap was about 2 eV wider than the measured one, and in 44 magnetic insulators of 3d metals it missed by 0.7 eV on average."}, "notes": ["Excitations within a partly filled d shell can absorb light far below this gap.", "An atomic sphere holds only a third to three quarters of a 4d or 5d ion's spin.", "Coordinates of k are in the reciprocal axes of the conventional cell.", "The remaining notes are on the crystal's structure and ground state.", "The gap in r²SCAN+U may be too narrow, but a U on Mo or W can also open a gap in a crystal that is really a metal.", "r²SCAN+U can choose the wrong magnetic order, or give one to a crystal that really has none."], "caution": "The crystal's structure or ground state is in some doubt; see the notes after the results.", "structure": {"cell": {"a": 5.609, "b": 10.058, "c": 9.766, "beta": 92.7}, "sites": [["Ba", "4e", 0.2355, 0.174, 0.004], ["Mg", "4e", 0.1866, 0.6095, 0.8089], ["Mo", "4e", 0.3065, 0.6103, 0.1829], ["F", "4e", 0.0128, 0.7172, 0.2473], ["F", "4e", 0.1014, 0.5394, 0.6318], ["F", "4e", 0.1277, 0.061, 0.6232], ["F", "4e", 0.2432, 0.698, 0.9908], ["F", "4e", 0.3684, 0.0437, 0.3764], ["F", "4e", 0.394, 0.5408, 0.3738], ["F", "4e", 0.4732, 0.7142, 0.7461]], "relaxed_in": "r²SCAN+U (U = 2.7 eV on Mo)", "starting_structure": "a calculated one from the Materials Project"}, "values": {"band_gap_eV": 4.6, "gap_type": "direct", "valence_top_at": "zone-boundary point k = (0.5, 0, −0.5)", "conduction_bottom_at": "zone-boundary point k = (0.5, 0, −0.5)", "least_direct_gap_eV": 4.6, "sizes_of_the_largest_moments_within_atomic_spheres_μB": {"Mo": 1.71}}, "ground_state": {"method": "r²SCAN+U", "program": "dft", "energy_above_hull_meV_per_atom": 0, "band_gap_eV": 5.1, "magnetic_order": "antiferromagnetic", "kind_of_order_is_decided_in_this_method": false}, "notes_on_the_results": {"notes": ["The remaining notes are on the crystal's structure and ground state.", "The magnetic order is undecided, since the lowest states are too close to rank with confidence.", "The gap depends on the order: in r²SCAN+U and on the same k-points, another state, with a net moment of 1.5 μB per formula unit, has a gap that is 0.06 eV narrower."]}, "run_times": {"this_property": ["HSE06 single point with band energies (40 atoms, 12 k-points, bands at 6 k-points, spin-polarised): 78 s on 16 vCPUs (AMD EPYC).", "PBEsol+U single point (40 atoms, 4 k-points, spin-polarised): 25 s on 4 vCPUs (AMD EPYC).", "HSE06 single point (40 atoms, 12 k-points, spin-polarised): 67 s on 16 vCPUs (AMD EPYC).", "Together these used 40 vCPU-minutes."]}}